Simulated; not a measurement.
{"film": "amorphous InGaZnO₄ (cooled at 270 K/ps)", "defect": "one added H", "method": "Plane-wave PAW DFT in VASP 6.6.1, with the potentials In_d, Ga_d_GW, Zn, O and H, at 450 eV, in a periodic amorphous cell of about 72 metal atoms, made self-consistent at the one k-point (¼, ¼, ¼). Each run begins with a rough one in PBEsol, which in a charged cell gives a BRMIX warning, as it starts from neutral atoms. Every run is a single point at a structure that r²SCAN relaxed in our DFT code, in a cell that a learned potential had quenched. A defect's structure is a minimum from a search about one site. It needn't be the lowest there, nor its charge the stable one. The cell has one defect for about 100 O, and a uniform background cancels any charge. Its O are matched to the perfect film's by the least movement, which also names any vacant site, and a distance from the defect is from the nearest of that site and its H. r²SCAN and LAK are meta-GGAs, and HSE06 is a screened hybrid. A hyperfine coupling, as ESR or ENDOR sees it, is between the cell's one unpaired electron and a nucleus, with the atoms at rest, scalar relativity and no spin–orbit coupling. It has an isotropic (Fermi contact) part and a dipolar one, and its principal values include both. The core's polarisation is included for O, and left out for the metals. The nuclear g-factors are 5.586 for ¹H, −0.758 for ¹⁷O, 1.231 for ¹¹⁵In, 1.344 for ⁶⁹Ga and 0.350 for ⁶⁷Zn, from PySCF's table. An atom's spin is that within its own sphere, so the atoms' spins add up to less than one, and H's small sphere holds only about 37% of a neutral H atom's. The spread is the share of the atoms over which the spin lies, by the participation ratio of their spins' sizes. The pattern's standard deviation is that in field of all the ESR lines together, resolved splittings included, from the couplings of all the cell's In, Ga and H, taken as those isotopes, over all directions, at a g of 2 and in a much greater field. It isn't one line's width, and where one nucleus gives most of it, ESR may see separate lines. In, Ga and Zn count as bonded to O within 2.65, 2.35 and 2.5 Å, and to H within 2.45, 2.2 and 2.25, and H to O within 1.3. Sites with no such form, which can be most of them, give no value. Two sites that lead to one form count once, and a quantity is over those that have it in all its methods.", "film's_making": "The film is modelled by 8 cubic, periodic and stoichiometric cells of 168 atoms, with no surface and no hydrogen of their own. A learned potential cooled each from a melt, at 270 K/ps from 1,900 to 700 K, at no pressure. r²SCAN relaxed the cells to zero pressure, though a cube keeps a shear stress of about 1 GPa, and aged them: it put a vacancy (neutral, and +2) or a proton at each O, or a hydride beside each metal atom, relaxed, undid that and relaxed again, and kept any form that was over 0.04 eV lower with no O–O or metal–metal bond. A wider search can still find lower ones. A sputtered or ALD film isn't made so, and its structure may differ.", "known_errors": "Such a form is almost never the stable one, and many sites have none. Of about 2,100, 99% lay over the mean of the two neighbouring charges in HSE06, and a neutral H atom by 1.7 to 3.2 eV. In eight small radicals in r²SCAN, each element's largest principal values were on average within 3% of those of PySCF with all electrons. In another, whose spin lies in a p orbital of O, r²SCAN's isotropic part there was 50% too large, and HSE06's 4%. At a Zn with spin in its d shell, the core's term that is left out can exceed the isotropic coupling. In six defects' cells in r²SCAN, four k-points moved the largest isotropic coupling by at most 3%, though in three the gap closed, so a larger cell, which wasn't tried, might not hold the electron so. LAK's and HSE06's values are at r²SCAN's structure, and would differ at their own. No second code has repeated a film.", "lab_check": "Against the largest principal values at ten nuclei, of interstitial Zn in ZnSe, H in CaF₂, muonium in MgO and the radicals ZnH, GaO and InO, HSE06's median miss was 5%, with eight within 30%, which passes our bars of 15% and three quarters. r²SCAN's was 5%, and LAK's 6%. But the only Ga and In among them, in GaO and InO, were 46 and 68% too small in HSE06, 30 and 44% in r²SCAN, and 10 and 12% in LAK. We found no measured coupling of a vacancy, or in a film.", "summary_of": "Hyperfine couplings", "density_g/cm³": 5.75, "cells": 4, "the standard deviation of the whole ESR pattern at charge 0 (with a neutral H atom or a hole on O), in mT": {"values": 8, "how_many_of_those_are_of_a_form_that": {"relaxes to another structure in HSE06, and ionises": 5, "relaxes to another structure in HSE06": 1}, "mean": {"r²SCAN": 19.4, "LAK": 18.9, "HSE06": 23.1}, "standard_deviation": {"r²SCAN": 6.9, "LAK": 5.9, "HSE06": 10.3}}, "¹H's isotropic coupling at an H that isn't a hydroxyl's at charge 0 (with a neutral H atom or a hole on O), in MHz": {"values": 8, "how_many_of_those_are_of_a_form_that": {"relaxes to another structure in HSE06, and ionises": 5, "relaxes to another structure in HSE06": 1}, "mean": {"r²SCAN": 775, "LAK": 760, "HSE06": 872}, "standard_deviation": {"r²SCAN": 176, "LAK": 181, "HSE06": 151}, "most": {"r²SCAN": 1005, "LAK": 1011, "HSE06": 1072}}, "⁶⁷Zn's isotropic coupling at the metal with the most spin at charge 0 (with a neutral H atom or a hole on O), in MHz": {"values": 8, "how_many_of_those_are_of_a_form_that": {"relaxes to another structure in HSE06, and ionises": 5, "relaxes to another structure in HSE06": 1}, "mean": {"r²SCAN": -33, "LAK": -33, "HSE06": -34}, "standard_deviation": {"r²SCAN": 26, "LAK": 26, "HSE06": 26}, "least": {"r²SCAN": -64, "LAK": -63, "HSE06": -69}, "most": {"r²SCAN": 1, "LAK": 0, "HSE06": 0}}}